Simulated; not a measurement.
{"formula": "YbAs", "space_group": "Fm-3m", "property": "Bader charges", "method": {"name": "r²SCAN, with Bader's analysis of the density", "program": "our DFT code", "known_error": "In our tests on over 100 crystals, our DFT code's and VASP's mean charges of an element differed by 0.01 e in the median, and by about 0.3 e at most, in perchlorates, where our DFT code's match a calculation with all the electrons."}, "notes": ["A Bader charge is not an oxidation state: in a salt it's usually smaller, and in an alloy it also counts how the atoms share the space.", "Our own script averages the atoms' charges, and gives any maximum of the density on a bond between two like atoms of a non-metal or metalloid to those atoms.", "Electrons between the atoms, as in an electride, count as an atom's unless the density has a maximum there.", "The values leave out spin–orbit coupling.", "The remaining notes are on the crystal's structure and ground state.", "r²SCAN binds trivalent Yb too weakly, by about 0.6 eV for each Yb atom beyond its usual error, and divalent YbCl₂ by 0.4, in our tests against measurement. It also puts Yb's filled 4f levels too high, which narrows the gap of a compound of divalent Yb or closes it."], "caution": "The crystal's structure or ground state is in some doubt; see the notes after the results.", "values": {"mean_charges_e": {"Yb": 1.6, "As": -1.6}, "mean_basin_volumes_Å3": {"Yb": 15.8, "As": 32.4}}, "structure": {"cell": {"a": 5.777}, "sites": [["Yb", "4a", 0, 0, 0], ["As", "4b", 0.5, 0.5, 0.5]], "relaxed_in": "r²SCAN", "starting_structure": "a measured one from the Crystallography Open Database"}, "ground_state": {"method": "r²SCAN", "program": "our DFT code", "energy_above_hull_meV_per_atom": 0, "magnetic_order": "antiferromagnetic"}, "notes_on_the_results": {"notes": ["The remaining notes are on the crystal's structure and ground state.", "DFT often gives a metal weak moments that the real one lacks, so this one's may not be real.", "Spin–orbit coupling takes the ground state's density of states at the Fermi level from 2.26 to 3.21 per eV per atom. So large a change may come from a sharp peak, and is then unreliable.", "Spin–orbit coupling takes the ground state's largest spin moment from 0.47 to 0.29 μB."]}, "run_times": {"this_property": ["Our DFT code, r²SCAN single point with Bader charges (4 atoms, 2,048 k-points, spin-polarised): 3.9 min on 4 vCPUs (AMD EPYC)."]}}